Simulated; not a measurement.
{"formula": "Bi3SbO7", "space_group": "P-1", "property": "point defect", "of": {"defect": "Sn on Bi's site", "site": ["Bi", "2i", 0.2611, 0.543, 0.3678]}, "method": {"name": "HSE06 supercell at one k-point, with the atoms held where r²SCAN left them after a search in PBEsol, and corrected for its size", "program": "VASP 6.6.1, with our DFT code for the band gap and the permittivities, and pydefect 0.10.1 for the correction"}, "notes": ["Only the nearest neighbours are listed, so longer bonds may be left out.", "In such a compound of Bi, HSE06's gap may be too wide as well as too narrow, and the levels' depths err with it.", "The remaining notes are on the crystal's structure and ground state.", "With spin–orbit coupling a gap in r²SCAN is usually too narrow, so it needn't be nearer the real one than the gap without."], "values": {"host_band_gap_eV": 3.53, "stable_charges": [1, -1], "transition_levels": [{"charges": "+1/-1", "above_valence_band_eV": 1.58, "below_conduction_band_eV": 1.95}]}, "structure": {"cell": {"a": 6.643, "b": 7.032, "c": 7.62, "alpha": 73.5, "beta": 89.24, "gamma": 75.84}, "sites": [["Bi", "2i", 0.2611, 0.543, 0.3678], ["Bi", "2i", 0.2647, 0.4962, 0.8777], ["Bi", "2i", 0.4883, 0.009, 0.2557], ["Sb", "1a", 0, 0, 0], ["Sb", "1b", 0, 0, 0.5], ["O", "2i", 0.0942, 0.9279, 0.2687], ["O", "2i", 0.1118, 0.7026, 0.6189], ["O", "2i", 0.1141, 0.7017, 0.0355], ["O", "2i", 0.2738, 0.0576, 0.524], ["O", "2i", 0.2741, 0.0499, 0.9424], ["O", "2i", 0.4703, 0.3775, 0.1839], ["O", "2i", 0.4722, 0.3381, 0.6371]], "relaxed_in": "r²SCAN", "starting_structure": "a measured one from the Crystallography Open Database"}, "ground_state": {"method": "r²SCAN", "program": "our DFT code", "energy_above_hull_meV_per_atom": 0, "magnetic_order": "none"}, "notes_on_the_results": {"notes": ["Charges from +1 to −1 were calculated, in a supercell of 66 atoms whose images lie 10.0 Å apart. There, at one mean-value k-point, away from Γ, VASP relaxed eleven defect structures with PBEsol, and then, with r²SCAN, the best at each charge that the defect held. A relaxation stops, often at its first step in the second functional, once it is predicted to gain under 4 meV more in the first or 8 meV in the second, and that gain is counted. One that runs out of steps may have up to 50 meV left. The size correction (after Kumagai and Oba) uses a static permittivity of 18 to 54 by axis. Of three sites it is on the one that is lowest at a charge of −1, by 0.03 and 0.51 eV in PBEsol. Its other charges were started only there, and on another site its levels may differ.", "VASP then ran HSE06 on three of the defect's structures and on the perfect cell, with the atoms held. Those are the states that were stable in r²SCAN or might become so, and the hybrid hasn't tested any other charge. The valence-band top is the perfect cell's highest level, moved by r²SCAN's step from its k-point to the true top, and the gap of 3.5 eV is HSE06's by our DFT code. These values leave out spin–orbit coupling, which narrows the ground state's gap by 0.25 eV.", "As the Fermi level rises through the gap, the defect's charge goes from +1 to −1. (+1/−1) lies 1.58 eV above the valence-band top and 1.95 eV below the conduction-band bottom. It takes more than one electron at once (negative U), and there the charge 0 lies 0.17 eV higher.", "Counting from the valence-band top, the study from r²SCAN's energies, in the same gap, has (+1/−1) at 1.58 eV.", "At a charge of −1, it has 6 O at 2.14 to 2.69 Å, where Bi had 6 O at 2.13 to 2.56 Å. At a charge of +1, it has 6 O at 2.01 to 2.43 Å, where Bi had 6 O at 2.13 to 2.56 Å, and lies 0.3 Å off the site.", "The remaining notes are on the crystal's structure and ground state.", "Without spin–orbit coupling, a wide gap in r²SCAN of an oxide of Bi is typically within about 10% of the measured edge of absorption."], "on_the_method": {"known_error": "Twenty donors' levels were 0.13 eV from measured ones on average, but the eight deeper than 0.1 eV were 0.3 off and the worst 1.2."}}, "run_times": {"this_property": ["Our DFT code, r²SCAN single point (22 atoms, 36 k-points): 13 s on 4 vCPUs (Intel Xeon 6975P-C).", "Our DFT code, HSE06 single point with band energies (22 atoms, 36 k-points, bands at 3 k-points): 4.4 min on 16 vCPUs (AMD EPYC).", "Our DFT code, r²SCAN single point with band energies (22 atoms, 60 k-points, bands at 4 k-points): 10 s on 16 vCPUs (AMD EPYC).", "Our DFT code, r²SCAN DFPT Γ-point phonons, permittivity and Born charges with their ground state (22 atoms, 48 k-points, further k-points of its own for the field's response): 2.1 min on 16 vCPUs (AMD EPYC).", "pydefect, finite-size charge corrections, 12 runs: 2 to 3 s each on 4 vCPUs (AMD EPYC), summing to 28 s.", "Its runs, timed or not, include those on the perfect crystal, and the semilocal search for the defect's structures."]}}